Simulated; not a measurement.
{"formula": "Li2CoCrS4", "space_group": "C2/m", "property": "Bader charges", "method": {"name": "r²SCAN, with Bader's analysis of the density", "program": "our DFT code", "known_error": "In our tests on over 100 crystals, our DFT code's and VASP's mean charges of an element differed by 0.01 e in the median, and by about 0.3 e at most, in perchlorates, where our DFT code's match a calculation with all the electrons."}, "notes": ["Sites are numbered by element in the order of the structure's list, and are given only where an element's atoms differ by 0.05 e or more.", "A Bader charge is not an oxidation state: in a salt it's usually smaller, and in an alloy it also counts how the atoms share the space.", "Our own script averages the atoms' charges, and gives any maximum of the density on a bond between two like atoms of a non-metal or metalloid to those atoms.", "The remaining notes are on the crystal's structure and ground state.", "r²SCAN can choose the wrong magnetic order, or give one to a crystal that really has none."], "caution": "The crystal's structure or ground state is in some doubt; see the notes after the results.", "values": {"mean_charges_e": {"Li": 0.9, "Co": 0.85, "Cr": 1.4, "S": -1.01}, "charges_of_unlike_sites_e": {"S1": -1.07, "S2": -0.95}, "mean_basin_volumes_Å3": {"Li": 3.5, "Co": 9.3, "Cr": 9.3, "S": 23.6}}, "structure": {"cell": {"a": 13.182, "b": 3.418, "c": 5.947, "beta": 116.36}, "sites": [["Li", "4i", 0.2479, 0, 0.2397], ["Co", "2a", 0, 0, 0], ["Cr", "2d", 0, 0.5, 0.5], ["S", "4i", 0.11, 0, 0.7851], ["S", "4i", 0.395, 0, 0.7394]], "relaxed_in": "r²SCAN", "starting_structure": "a calculated one, made by putting other elements into a structure from the Materials Project or the Crystallography Open Database and relaxing it with the learned potential PET-OMat"}, "ground_state": {"method": "r²SCAN", "program": "our DFT code", "energy_above_hull_meV_per_atom": 23, "magnetic_order": "antiferromagnetic"}, "notes_on_the_results": {"notes": ["The remaining notes are on the crystal's structure and ground state.", "Without a U, the gap in r²SCAN of a compound with moments on an open d shell can be several times too narrow."]}, "run_times": {"this_property": ["Our DFT code, r²SCAN single point with Bader charges (16 atoms, 200 k-points, spin-polarised): 21 s on 16 vCPUs (AMD EPYC)."]}}